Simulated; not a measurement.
{"formula": "C26H36Cd2N2Se6", "space_group": "P-1", "property": "spin–orbit splittings at the band edges", "method": {"name": "r²SCAN with spin–orbit coupling", "program": "dft", "known_error": "In our tests on 11 semiconductors with no atom heavier than tellurium, r²SCAN's split-off energies were typically 5% under the measured ones (in Carrier and Wei, arXiv:cond-mat/0403409), while its gaps are usually too narrow, and its spin splittings have had only one test against measurement (Sakano et al., arXiv:1205.3005)."}, "notes": ["The bands, and so the gap, were made self-consistent with spin–orbit coupling, with no atom moved.", "The crystal has an inversion, which with time reversal keeps every level twofold, so no band's spins are split.", "Coordinates of k are in the reciprocal axes of the conventional cell.", "The remaining notes are on the crystal's structure and ground state.", "The gap in r²SCAN+rVV10 is typically 20 to 30% too narrow, by our tests."], "caution": "The crystal's structure or ground state is in some doubt; see the notes after the results.", "values": {"r²SCAN_gap_without_the_coupling_eV": 2.77, "r²SCAN_gap_with_the_coupling_eV": 2.76, "valence_top_at": "Γ", "conduction_bottom_at": "near k = (0.37, −0.25, 0.12)", "valence_spin_splitting_meV": 0, "valence_spin_splitting_coefficient_α_eV_Å": 0, "conduction_spin_splitting_meV": 0, "conduction_spin_splitting_coefficient_α_eV_Å": 0}, "structure": {"cell": {"a": 8.774, "b": 9.67, "c": 11.556, "alpha": 100.28, "beta": 111.66, "gamma": 107.64}, "sites": [["N", "2i", 0.1889, 0.0177, 0.3044], ["H", "2i", 0.0153, 0.7923, 0.2684], ["H", "2i", -0.101, 0.8906, 0.5647], ["H", "2i", 0.0118, 0.917, 0.1015], ["H", "2i", 0.0704, 0.9956, 0.7301], ["H", "2i", 0.083, 0.3669, 0.1616], ["H", "2i", 0.1877, 0.1017, 0.1478], ["H", "2i", 0.0931, 0.193, 0.3096], ["H", "2i", 0.1319, 0.5185, 0.8446], ["H", "2i", 0.2429, 0.8204, 0.3104], ["H", "2i", 0.237, 0.9353, 0.1453], ["H", "2i", 0.1834, -0.1085, 0.4352], ["H", "2i", 0.2065, 0.513, 0.3902], ["H", "2i", 0.3411, 0.822, 0.7702], ["H", "2i", 0.3852, 0.7196, 0.9522], ["H", "2i", 0.4014, 0.2336, 0.3704], ["H", "2i", 0.4646, 0.0738, 0.3692], ["H", "2i", 0.4047, 0.1442, 0.4933], ["H", "2i", 0.4065, 0.5498, 0.2881], ["Cd", "2i", 0.3898, 0.3829, 0.8298], ["C", "2i", 0.1532, -0.0092, 0.1637], ["C", "2i", 0.0471, 0.4254, 0.0905], ["C", "2i", 0.0749, 0.5096, 0.9132], ["C", "2i", 0.0685, 0.0857, 0.3313], ["C", "2i", 0.1241, 0.4351, 0.0044], ["C", "2i", 0.1553, 0.8688, 0.332], ["C", "2i", 0.3799, 0.1258, 0.3912], ["C", "2i", 0.3349, 0.506, 0.4387], ["C", "2i", 0.3816, 0.4777, 0.559], ["C", "2i", 0.4111, 0.9016, 0.8704], ["C", "2i", 0.437, 0.843, 0.9742], ["C", "2i", 0.4502, 0.5275, 0.381], ["C", "2i", 0.474, 0.0602, 0.895], ["Se", "2i", 0.2132, 0.451, 0.63], ["Se", "2i", 0.2969, 0.3474, 0.021], ["Se", "2i", 0.4435, 0.1394, 0.7509]], "relaxed_in": "r²SCAN+rVV10", "starting_structure": "a measured one from the Crystallography Open Database"}, "ground_state": {"method": "r²SCAN+rVV10", "program": "dft", "energy_above_hull_meV_per_atom": 161, "magnetic_order": "none"}, "notes_on_the_results": {"notes": ["Without the coupling, neither edge is a threefold level that lies clear of the other bands, so no split-off energy is given.", "The remaining notes are on the crystal's structure and ground state.", "The crystal's relaxation moved far from the starting structure.", "Its volume ends 8% smaller than in the measured structure from which it began."]}, "run_times": {"this_property": ["r²SCAN single point, 2 runs (72 atoms): 10 s (12 k-points) and 29 s (60 k-points) on 16 vCPUs (AMD EPYC).", "r²SCAN single point with band energies, 3 runs (72 atoms, 12 k-points): from 17 s (bands at 15 k-points) to 45 s (bands at 95 k-points) on 16 vCPUs (AMD EPYC), summing to 93 s.", "r²SCAN+SOC single point with band energies (72 atoms, 12 k-points, with a search for the band edges over many further k-points): 43 s on 16 vCPUs (AMD EPYC).", "Together these used 47 vCPU-minutes."]}}